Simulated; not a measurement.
{"material": "amorphous SiO₂/largely crystalline HfO₂ with an oxide layer of 75% Tb and 25% Mg", "family": "dipole layers between amorphous silica and largely crystalline hafnia", "design": {"dopant": "Tb", "codopant": "Mg", "share": 25}, "added_cations_1e14_per_cm2": {"Mg": 1.81, "Tb": 5.44}, "method": "Learned potentials made this structure. NEP89 quenched the two films, and PET-MAD relaxed them, and then, with every mass set to 25 u, melted the middle of the stack at 5000 K, held it at 3200 K for 4.5 ps, cooled it to 1400 K in 9 ps and then to 100 K, and relaxed it. r²SCAN in our DFT code at 500 eV (PAW, Γ point, dipole correction) then relaxed it for up to 12 steps, towards 0.12 eV/Å. Atoms tagged 0 stayed where the potentials put them, and those tagged 2 moved as one body. The undoped stacks' and crystalline oxides' values were calculated beforehand in our DFT code, with the same PAW files. A threshold shift is the vacuum step of a blank, which is the same stack with a layer of HfO₂, less this stack's. The learned potential is poor for open 4f shells, so it melted Y in place of Tb, and only the DFT relaxation tells the two apart. There Tb is trivalent, with its 4f electrons held in the core, so their levels are left out of the gap.", "check_against_measurements": "This method missed its check: for six elements, differences between mean shifts were 0.32 V off, where 0.25 was allowed and predicting no change gives 0.44. That supports a large change's direction, and not its size. The other quantities are unchecked. No measured shift was compared for Tb.", "limits": "There is no silicon channel, gate metal or fixed charge, and the layer was put at the interface by hand. The potentials have no explicit long-range electrostatics. PET-MAD's energies favour large dipoles more than r²SCAN's do, so it probably exaggerates differences between layers. The slab's free faces can set its gap. The melt's height is fixed by an assumed volume for each oxide, which the added thickness mostly repeats.", "note": "This is one small glass. Its step scatters from glass to glass by 0.6 to 1.2 V, depending on the layer, so only the mean of many is a prediction. A state's shares are as our DFT code divides it among the atoms, and another division would give other shares.", "caution": "Some of these results are doubtful; see the notes after them.", "zero_of_the_shifts": "The blank only adds HfO₂ to HfO₂, which should shift nothing, yet its vacuum step lies 0.26 ± 0.05 V from that of the stack with no layer, for an unknown cause. So the zero of these shifts is unsure by about that much, and those from the blank were mostly more negative than the measured ones.", "threshold_shift_of_all_cells_V": {"mean": -0.389, "standard_error": 0.071, "cells": 128, "mean_from_the_stack_with_no_layer": -0.124}, "r2SCAN": {"vacuum_step_hafnia_less_silica_eV": 0.415, "slab_gap_eV": 3.821, "highest_filled_state_shares": {"O": 0.96, "Si": 0.0, "Hf": 0.04, "Tb": 0.0, "Mg": 0.0}, "lowest_empty_state_shares": {"O": 0.69, "Si": 0.23, "Hf": 0.01, "Tb": 0.03, "Mg": 0.03}, "threshold_shift_V": -1.803, "largest_force_left_eV_per_angstrom": 0.096, "dopants": {"Mg": {"effective_coordination_number": 3.5, "oxygen_bond_angstrom": 1.933, "share_of_its_oxygens_on_Si": 1.0, "share_of_its_oxygens_on_Hf": 0.0}, "Tb": {"effective_coordination_number": 4.52, "oxygen_bond_angstrom": 2.22, "share_of_its_oxygens_on_Si": 0.67, "share_of_its_oxygens_on_Hf": 0.67}}, "Si_O_Si_bridges": 37, "oxygens_on_one_Si": 22, "O_O_bonds": 0}, "structure_from_the_learned_potentials": {"cell_angstrom": [10.5, 10.5, 29.0], "elements": "O O O Si O O Si Si O O O O O O Si O O Si Si O O O Si O O Si Si Si Si O O O Si Si O O O O O O O O O Si O Si O O O O O O Si Si Si O Si O Si O Si O O Si O Si Si O O O O O O O Hf O O O Hf O O O Hf O O O O Hf Hf Hf O Hf Hf Hf O Hf Hf O Hf O Hf Hf O O O Hf Hf O O O O O Hf O O O Hf O O O Hf Hf O Hf O Hf Hf O O O O O O O O O Hf O O O O O O O O Tb Mg Tb O Mg O Tb Tb O Tb O O O O O Tb O O", "tags": "0010101110110011100001100000111101010111100011001100110001111111000011002121222112111212221121211121112122122111121222122221211111122211222212121111111111111111111", "positions_angstrom": [[1.993, 1.491, 8.899], [4.124, 2.274, 7.502], [5.043, 5.981, 12.499], [9.264, 4.665, 5.978], [8.671, 9.066, 10.086], [5.684, 2.677, 5.47], [4.722, 10.124, 9.584], [3.849, 6.323, 11.548], [4.576, 1.021, 10.326], [8.797, 4.752, 7.532], [9.964, 7.808, 14.84], [1.082, 5.643, 9.462], [2.145, 7.383, 7.962], [10.11, 0.345, 8.654], [6.033, 6.17, 9.204], [3.094, 7.735, 11.848], [2.938, 3.571, 9.892], [0.971, 0.713, 7.891], [4.201, 2.12, 5.896], [4.209, 0.537, 5.534], [8.827, 8.846, 5.987], [4.47, 6.268, 9.993], [8.633, 10.482, 9.265], [0.707, 1.694, 6.608], [6.186, 9.282, 5.967], [2.077, 8.446, 6.729], [9.853, 7.606, 6.297], [4.667, 9.713, 6.355], [5.058, 1.352, 13.997], [7.263, 8.958, 15.893], [7.488, 8.416, 12.326], [6.505, 4.646, 8.954], [0.854, 7.152, 8.926], [9.403, 4.067, 11.422], [7.365, 2.613, 7.601], [5.654, 6.976, 7.896], [4.688, 10.034, 7.943], [1.809, 10.144, 11.58], [8.478, 10.354, 18.233], [1.025, 8.153, 10.15], [6.848, 6.491, 14.934], [10.065, 7.369, 7.923], [2.804, 2.816, 5.323], [7.881, 3.848, 8.519], [3.452, 9.072, 9.767], [8.762, 3.077, 14.284], [1.689, 9.894, 7.334], [1.978, 3.761, 7.6], [0.539, 3.688, 11.127], [7.06, 6.94, 10.179], [3.549, 8.567, 6.054], [7.71, 10.076, 7.99], [6.209, 7.771, 15.81], [1.736, 4.571, 10.494], [2.926, 2.761, 8.469], [8.186, 3.61, 5.304], [1.425, 3.113, 6.215], [6.029, 9.425, 10.303], [0.584, 7.897, 15.963], [10.017, 3.83, 15.109], [7.328, 8.44, 10.751], [8.929, 3.078, 12.647], [3.872, 0.332, 13.497], [2.293, 8.81, 10.945], [9.304, 6.249, 5.561], [7.235, 2.443, 5.979], [7.643, 9.903, 6.38], [7.726, 0.898, 5.688], [8.693, 3.747, 9.95], [9.203, 5.551, 11.997], [0.268, 4.088, 5.644], [0.856, 7.983, 5.746], [8.336, 4.864, 23.643], [6.926, 7.904, 19.551], [1.792, 3.112, 23.267], [7.427, 3.88, 14.747], [8.334, 1.365, 23.639], [0.32, 10.113, 21.882], [9.707, 8.362, 22.168], [7.133, 2.196, 19.461], [4.664, 4.764, 20.105], [0.318, 3.114, 21.88], [3.484, 9.941, 15.505], [1.994, 8.567, 15.348], [1.709, 3.632, 16.242], [3.043, 10.119, 21.684], [4.282, 2.791, 14.258], [1.792, 10.112, 23.269], [1.793, 6.611, 23.263], [7.043, 6.612, 23.271], [0.05, 0.906, 16.99], [2.042, 2.479, 19.702], [4.459, 8.364, 22.166], [3.883, 10.091, 19.237], [3.087, 8.364, 23.635], [7.377, 9.812, 19.733], [8.562, 6.647, 19.456], [3.527, 9.446, 17.422], [7.039, 3.112, 23.268], [0.308, 8.682, 17.353], [8.925, 3.054, 19.464], [0.067, 4.653, 17.066], [0.644, 1.363, 23.695], [8.83, 3.516, 17.509], [3.087, 4.862, 23.634], [9.706, 1.362, 22.168], [0.706, 1.984, 15.453], [5.895, 8.366, 23.696], [5.568, 3.111, 21.878], [4.255, 1.514, 20.085], [5.8, 10.39, 18.705], [5.434, 0.734, 15.466], [3.667, 3.12, 16.322], [3.045, 6.614, 21.68], [5.812, 6.936, 17.189], [5.571, 6.614, 21.881], [4.454, 1.362, 22.168], [0.646, 4.865, 23.693], [9.438, 4.925, 20.109], [8.294, 10.113, 21.684], [7.042, 10.113, 23.268], [9.704, 4.863, 22.168], [8.337, 8.362, 23.641], [5.372, 3.09, 19.247], [0.646, 8.36, 23.694], [5.169, 6.599, 19.27], [0.015, 10.231, 18.526], [4.176, 4.982, 15.608], [4.385, 8.372, 20.076], [1.136, 1.697, 13.602], [6.913, 5.3, 19.035], [8.293, 6.613, 21.685], [0.321, 6.612, 21.874], [5.894, 4.862, 23.692], [9.932, 1.398, 20.017], [3.348, 3.008, 18.356], [4.458, 4.862, 22.164], [5.893, 1.362, 23.694], [3.04, 3.108, 21.68], [3.085, 1.364, 23.643], [1.885, 0.542, 19.211], [8.29, 3.116, 21.684], [2.601, 5.266, 11.666], [5.573, 10.114, 21.875], [5.613, 3.309, 17.246], [7.526, 0.498, 16.356], [4.01, 7.565, 8.544], [2.516, 1.491, 12.115], [6.191, 1.69, 12.943], [6.443, 1.088, 11.179], [2.689, 1.278, 15.933], [8.553, 7.022, 13.495], [3.345, 6.829, 16.424], [3.486, 6.367, 18.386], [7.196, 4.975, 16.866], [9.118, 6.111, 17.57], [0.684, 3.584, 18.75], [7.985, 1.12, 10.132], [1.092, 6.361, 16.39], [9.467, 8.49, 19.955], [5.528, 4.618, 13.977], [4.758, 8.263, 15.231], [8.882, 1.586, 14.919]]}, "structure_after_r2SCAN": {"cell_angstrom": [10.5, 10.5, 29.0], "elements": "O O O Si O O Si Si O O O O O O Si O O Si Si O O O Si O O Si Si Si Si O O O Si Si O O O O O O O O O Si O Si O O O O O O Si Si Si O Si O Si O Si O O Si O Si Si O O O O O O O Hf O O O Hf O O O Hf O O O O Hf Hf Hf O Hf Hf Hf O Hf Hf O Hf O Hf Hf O O O Hf Hf O O O O O Hf O O O Hf O O O Hf Hf O Hf O Hf Hf O O O O O O O O O Hf O O O O O O O O Tb Mg Tb O Mg O Tb Tb O Tb O O O O O Tb O O", "tags": "0010101110110011100001100000111101010111100011001100110001111111000011002121222112111212221121211121112122122111121222122221211111122211222212121111111111111111111", "positions_angstrom": [[1.993, 1.491, 8.899], [4.124, 2.274, 7.502], [5.066, 5.864, 12.48], [9.264, 4.665, 5.978], [8.691, 9.031, 10.045], [5.684, 2.677, 5.47], [4.725, 10.103, 9.578], [3.882, 6.291, 11.559], [4.59, 1.012, 10.294], [8.797, 4.752, 7.532], [10.175, 7.663, 14.652], [1.092, 5.631, 9.425], [2.145, 7.383, 7.962], [10.11, 0.345, 8.654], [6.032, 6.152, 9.2], [3.161, 7.719, 11.858], [2.995, 3.591, 9.866], [0.971, 0.713, 7.891], [4.201, 2.12, 5.896], [4.209, 0.537, 5.534], [8.827, 8.846, 5.987], [4.484, 6.252, 9.988], [8.648, 10.463, 9.261], [0.707, 1.694, 6.608], [6.186, 9.282, 5.967], [2.077, 8.446, 6.729], [9.853, 7.606, 6.297], [4.667, 9.713, 6.355], [5.155, 1.201, 13.84], [7.45, 8.78, 15.606], [7.492, 8.443, 12.292], [6.512, 4.627, 8.98], [0.854, 7.152, 8.926], [9.471, 3.983, 11.348], [7.365, 2.613, 7.601], [5.646, 6.922, 7.87], [4.688, 10.034, 7.943], [1.882, 10.137, 11.555], [8.648, 10.054, 18.089], [1.063, 8.118, 10.17], [7.016, 6.287, 14.73], [10.065, 7.369, 7.923], [2.804, 2.816, 5.323], [7.881, 3.848, 8.519], [3.481, 9.03, 9.752], [8.934, 2.883, 14.166], [1.689, 9.894, 7.334], [1.978, 3.761, 7.6], [0.595, 3.636, 11.039], [7.07, 6.938, 10.144], [3.549, 8.567, 6.054], [7.71, 10.076, 7.99], [6.395, 7.582, 15.586], [1.766, 4.568, 10.46], [2.926, 2.761, 8.469], [8.186, 3.61, 5.304], [1.425, 3.113, 6.215], [6.053, 9.427, 10.268], [0.811, 7.656, 15.755], [10.201, 3.628, 14.956], [7.341, 8.432, 10.725], [9.04, 2.95, 12.529], [4.104, 0.09, 13.281], [2.34, 8.785, 10.961], [9.304, 6.249, 5.561], [7.235, 2.443, 5.979], [7.643, 9.903, 6.38], [7.726, 0.898, 5.688], [8.733, 3.683, 9.894], [9.245, 5.47, 11.893], [0.268, 4.088, 5.644], [0.856, 7.983, 5.746], [8.582, 4.604, 23.392], [7.16, 7.707, 19.366], [2.038, 2.852, 23.016], [7.6, 3.663, 14.633], [8.58, 1.105, 23.388], [0.566, 9.853, 21.631], [9.952, 8.102, 21.918], [7.348, 1.919, 19.224], [4.916, 4.497, 19.86], [0.564, 2.854, 21.629], [3.638, 9.676, 15.288], [2.2, 8.31, 15.09], [1.915, 3.396, 16.069], [3.289, 9.86, 21.433], [4.199, 2.558, 13.966], [2.038, 9.853, 23.018], [2.038, 6.351, 23.012], [7.289, 6.352, 23.02], [0.148, 0.591, 16.83], [2.159, 2.181, 19.498], [4.704, 8.104, 21.915], [4.042, 9.825, 18.981], [3.332, 8.104, 23.384], [7.45, 9.622, 19.535], [8.79, 6.419, 19.227], [3.712, 9.145, 17.177], [7.285, 2.852, 23.017], [0.585, 8.408, 17.162], [9.146, 2.805, 19.23], [0.246, 4.443, 16.856], [0.89, 1.103, 23.444], [9.002, 3.299, 17.297], [3.333, 4.602, 23.383], [9.952, 1.103, 21.917], [0.849, 1.732, 15.368], [6.141, 8.106, 23.445], [5.814, 2.851, 21.627], [4.473, 1.204, 19.858], [5.958, 10.174, 18.382], [5.575, 0.669, 15.314], [3.845, 2.84, 16.16], [3.291, 6.354, 21.429], [6.011, 6.787, 16.981], [5.817, 6.354, 21.63], [4.7, 1.102, 21.917], [0.891, 4.605, 23.442], [9.672, 4.678, 19.85], [8.54, 9.853, 21.434], [7.288, 9.853, 23.017], [9.95, 4.603, 21.917], [8.583, 8.103, 23.39], [5.549, 2.782, 19.047], [0.892, 8.1, 23.443], [5.383, 6.359, 19.055], [0.189, 9.889, 18.385], [4.492, 4.668, 15.418], [4.608, 8.138, 19.824], [1.205, 1.511, 13.509], [7.144, 5.142, 18.825], [8.539, 6.353, 21.434], [0.567, 6.352, 21.623], [6.14, 4.602, 23.442], [10.209, 1.167, 19.78], [3.506, 2.703, 18.172], [4.703, 4.602, 21.913], [6.138, 1.102, 23.443], [3.286, 2.848, 21.43], [3.331, 1.104, 23.393], [2.079, 0.242, 18.975], [8.536, 2.856, 21.433], [2.595, 5.28, 11.636], [5.819, 9.854, 21.624], [5.8, 3.041, 17.081], [7.698, 0.314, 16.245], [4.015, 7.529, 8.53], [2.674, 1.486, 12.105], [6.271, 1.772, 12.843], [6.466, 1.029, 11.127], [2.833, 1.003, 15.756], [8.652, 6.995, 13.378], [3.582, 6.539, 16.163], [3.718, 6.078, 18.144], [7.343, 4.768, 16.655], [9.321, 5.902, 17.324], [0.859, 3.296, 18.515], [8.014, 1.102, 10.122], [1.304, 6.113, 16.134], [9.802, 8.205, 19.72], [5.717, 4.256, 13.695], [4.954, 8.069, 14.99], [9.046, 1.385, 14.762]]}, "notes_on_the_results": {"known_limit": "Where our DFT code holds a lanthanide's 4f shell in the core, it uses pslibrary's PAW files with an added f projector. That projector was set by agreement with VASP, so a repeat in VASP isn't wholly independent. "}, "run_times": ["melt and quench of 2 cells with the learned potential PET-MAD, 64 runs (163 atoms): 2,876 to 5,284 s each on 4 vCPUs (AMD EPYC, Intel Xeon).", "r²SCAN relaxation in our DFT code, 128 runs (163 atoms): 132 to 1,214 s each on 16 vCPUs (AMD EPYC, Intel Xeon).", "HSE06 single point in our DFT code, 4 runs (163 atoms): 536 to 1,090 s each on 16 vCPUs (AMD EPYC, Intel Xeon)."]}